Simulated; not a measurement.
{"film": "amorphous In–Zn oxide (In:Zn = 1:3)", "defect": "an oxygen vacancy", "method": "Plane-wave PAW DFT in VASP 6.6.1, with the potentials In_d, Ga_d_GW, Zn, O and H, at 450 eV, in a periodic amorphous cell of about 72 metal atoms, made self-consistent at the one k-point (¼, ¼, ¼). Each run begins with a rough one in PBEsol, which in a charged cell gives a BRMIX warning, as it starts from neutral atoms. Every run is a single point at a structure that r²SCAN relaxed in our DFT code, in a cell that a learned potential had quenched. A defect's structure is a minimum from a search about one site. It needn't be the lowest there, nor its charge the stable one. The cell has one defect for about 100 O, and a uniform background cancels any charge. Its O are matched to the perfect film's by the least movement, which also names any vacant site, and a distance from the defect is from the nearest of that site and its H. The O K edge is the absorption of X-rays by one O's 1s electron, in the dipole approximation, as the mean of three polarisations. The cell is made self-consistent, without spin, with a whole 1s electron or half of one taken from that O and from the cell, in the meta-GGA r²SCAN or LAK. With that density held, the empty levels are found at four special k-points. A line's energy is its level, plus the cost in total energy of the whole hole in the same functional, plus one constant for each method, which puts crystalline ZnO's highest peak at 537.6 eV, the median of seven published spectra, which span 1.1 eV. Lines are Gaussians, 1 eV wide at half height, and there are no vibrations or excitations of a second electron. Everything is for 528 to 548 eV. The edge is where the cross-section first reaches 0.25 Mb, the mean energy is weighted by it, and a peak is a maximum that stands out by 3% of the highest. An initial-state shift is the depth of r²SCAN's 1s level with no hole, less the mean in the perfect cell. For that, the levels of the half of the atoms that lie furthest from the defect are aligned with the perfect cell's. The O is the hydroxyl's, or at a vacancy the one within 4 Å whose level the vacancy changes most, up or down. It's compared with the O at the same site of the perfect film. A film's spectrum would be the mean over all its O. In, Ga and Zn count as bonded to O within 2.65, 2.35 and 2.5 Å, and to H within 2.45, 2.2 and 2.25, and H to O within 1.3.", "film's_making": "The film is modelled by 7 cubic, periodic and stoichiometric cells of 153 atoms, with no surface and no hydrogen of their own. A learned potential cooled each from a melt, at 30 K/ps from 1,900 to 700 K, at no pressure. Most compositions were cooled more slowly, but those like this one then tend to crystallise. 3 more of this film's cells were dropped for beginning to crystallise. r²SCAN relaxed the cells to zero pressure, though a cube keeps a shear stress of about 1 GPa, and aged them: it put a vacancy (neutral, and +2) or a proton at each O, or a hydride beside each metal atom, relaxed, undid that and relaxed again, and kept any form that was over 0.04 eV lower with no O–O or metal–metal bond. A wider search can still find lower ones. A sputtered or ALD film isn't made so, and its structure may differ.", "known_errors": "At three sites in r²SCAN with a whole hole, a 3×3×3 mesh in place of the four k-points changed the cross-section by 1% on average, and moved the edge and peaks by at most 0.1 eV, though a faint peak can come or go. No larger cell was tried, and no second code has repeated a spectrum.", "lab_check": "Six measured peaks of crystalline β-Ga₂O₃, In₂O₃ and Mg(OH)₂ were compared with our nearest ones. On the scale that we had fixed beforehand, from the highest peaks of ZnO and MgO, r²SCAN's with a whole hole were 1.0 eV off on average, or 30% of the peaks' spacing, which misses our bar of 15%. That matched different peaks of MgO, so after seeing the spectra we set the scale here on ZnO alone. On it the miss is 0.5 eV (15%) with a whole hole in either functional, which is no fresh test. Half a hole does as well on the oxides, but gives no separate first peak in the hydroxide. The heights weren't checked, and we found no measured spectrum of a film like these or of a defect.", "series": "O K edges: oxygen vacancies in amorphous In–Zn oxide (In:Zn = 1:3)", "cell": {"name": "cell 2, site 130", "atoms_with_no_defect": "In18 Zn54 O81", "side_Å": 12.27, "film's_density_g/cm³": 6.03}, "charge": "0", "metals_about_the_vacant_site_in_the_perfect_film": "InZn3", "atoms_within_4_Å_of_the_defect_or_described_below,_by_their_numbers_in_this_cell,_xyz_in_Å": "the vacant site: 0.00 0.00 0.00; In 13: 1.39 0.59 -0.78; Zn 26: 0.02 0.36 1.80; Zn 40: -1.70 0.33 -0.83; Zn 19: 0.75 -2.15 -0.30; O 131: -0.21 -1.92 1.45; O 80: -2.16 0.44 1.62; O 117: -2.17 -1.64 -0.83; O 106: 2.54 -1.26 -0.47; O 102: 0.69 -1.75 -2.34; O 88: -0.41 2.54 1.56; O 112: -1.25 0.55 -2.78; O 116: 2.15 0.02 2.26; Zn 41: -1.19 -1.77 -2.61; Zn 69: -2.06 -2.62 0.98; O 101: 1.98 0.73 -2.83; O 118: 2.99 1.98 -0.21; In 14: -0.38 3.65 -0.20; Zn 71: 3.08 -1.57 1.39; O 127: 0.49 3.12 -2.07; O 97: -3.46 1.26 -1.07; O 74: 0.05 1.14 3.79; Zn 52: 3.16 1.66 1.76", "about_this_form": ["In r²SCAN this form's highest filled level lies 0.3 to 0.7 eV under the conduction edge. "], "O": "atom 80", "is": "the most changed O within 4 Å", "neighbours_(and_how_many_O_each_metal_has)": "In at 2.05 Å (4 O), Zn at 2.12 Å (4 O), Zn at 2.14 Å (5 O), Zn at 2.19 Å (5 O)", "from_the_defect_Å": 2.74, "in_the_perfect_film": "In at 2.04 Å (5 O), Zn at 2.04 Å (4 O), Zn at 2.05 Å (5 O), Zn at 2.43 Å (5 O), Zn at 2.45 Å (5 O)", "moved_from_there_Å": 0.2, "initial-state_shift_in_r²SCAN_eV": 0.34, "of_which_the_change_from_the_perfect_film_eV": 0.38, "absorption_in_the_perfect_film": {"cross-section_in_Mb_at_every_0.5_eV_from_528_eV": {"r²SCAN, whole hole": "0.00 0.00 0.00 0.00 0.03 0.11 0.24 0.35 0.44 0.56 0.65 0.72 0.82 0.95 0.99 0.84 0.74 0.74 0.73 0.74 0.73 0.68 0.63 0.58 0.58 0.56 0.53 0.50 0.42 0.35 0.31 0.30 0.28 0.26 0.24 0.24 0.27 0.31 0.33 0.34 0.33", "r²SCAN, half a hole": "0.00 0.00 0.00 0.02 0.06 0.15 0.26 0.39 0.53 0.63 0.67 0.71 0.85 1.03 1.02 0.92 0.92 0.90 0.90 0.89 0.88 0.85 0.79 0.79 0.76 0.74 0.74 0.64 0.51 0.44 0.40 0.37 0.34 0.30 0.28 0.30 0.33 0.35 0.36 0.36 0.36", "LAK, whole hole": "0.00 0.00 0.00 0.01 0.04 0.14 0.26 0.35 0.44 0.56 0.65 0.73 0.82 0.92 0.95 0.80 0.70 0.71 0.70 0.72 0.70 0.64 0.59 0.55 0.55 0.53 0.52 0.48 0.40 0.33 0.30 0.29 0.28 0.26 0.24 0.24 0.27 0.32 0.32 0.33 0.33"}, "peaks_in_eV_(and_Mb)": {"r²SCAN, whole hole": "534.8 (1.00)", "r²SCAN, half a hole": "534.7 (1.06)", "LAK, whole hole": "534.8 (0.96)"}, "edge_eV": {"r²SCAN, whole hole": 531.04, "r²SCAN, half a hole": 530.96, "LAK, whole hole": 530.97}, "mean_energy_eV": {"r²SCAN, whole hole": 538.07, "r²SCAN, half a hole": 538.21, "LAK, whole hole": 538.04}}, "absorption_with_the_defect": {"cross-section_in_Mb_at_every_0.5_eV_from_528_eV": {"r²SCAN, whole hole": "0.00 0.00 0.00 0.00 0.03 0.19 0.36 0.38 0.46 0.67 0.80 0.83 0.86 0.82 0.84 0.84 0.74 0.76 0.74 0.68 0.67 0.68 0.63 0.55 0.50 0.47 0.43 0.39 0.34 0.30 0.30 0.33 0.33 0.29 0.27 0.27 0.26 0.29 0.33 0.37 0.39", "r²SCAN, half a hole": "0.00 0.00 0.00 0.02 0.09 0.22 0.34 0.46 0.62 0.79 0.85 0.87 0.89 0.95 0.99 0.89 0.88 0.93 0.93 0.90 0.88 0.85 0.78 0.72 0.67 0.60 0.55 0.48 0.41 0.38 0.40 0.40 0.36 0.33 0.31 0.29 0.31 0.34 0.38 0.41 0.41", "LAK, whole hole": "0.00 0.00 0.00 0.00 0.06 0.24 0.37 0.35 0.45 0.67 0.78 0.82 0.83 0.79 0.82 0.80 0.70 0.73 0.70 0.65 0.64 0.65 0.60 0.53 0.49 0.45 0.41 0.38 0.33 0.28 0.29 0.32 0.31 0.29 0.27 0.27 0.26 0.29 0.33 0.36 0.38"}, "peaks_in_eV_(and_Mb)": {"r²SCAN, whole hole": "533.9 (0.86), 535.2 (0.86), 536.6 (0.77), 543.7 (0.34)", "r²SCAN, half a hole": "534.9 (0.99), 536.6 (0.93)", "LAK, whole hole": "533.8 (0.84), 535.2 (0.83), 536.6 (0.73), 543.7 (0.32)"}, "edge_eV": {"r²SCAN, whole hole": 530.65, "r²SCAN, half a hole": 530.61, "LAK, whole hole": 530.52}, "mean_energy_eV": {"r²SCAN, whole hole": 537.89, "r²SCAN, half a hole": 537.94, "LAK, whole hole": 537.86}}, "change_from_the_perfect_film_eV": {"edge": {"r²SCAN, whole hole": -0.39, "r²SCAN, half a hole": -0.35, "LAK, whole hole": -0.46}, "mean energy": {"r²SCAN, whole hole": -0.18, "r²SCAN, half a hole": -0.27, "LAK, whole hole": -0.18}}, "run_times": ["r²SCAN ground state, with core levels and field gradients, in VASP, 2 runs (152 to 153 atoms): 330 to 523 s each on 16 vCPUs (AMD EPYC, Intel Xeon).", "r²SCAN single point with a core hole, and its absorption at that density, in VASP, 2 runs (152 to 153 atoms): 812 to 2,253 s each on 16 vCPUs (AMD EPYC, Intel Xeon).", "r²SCAN single point with half a core hole, and its absorption at that density, in VASP, 2 runs (152 to 153 atoms): 1,182 to 1,433 s each on 16 vCPUs (AMD EPYC, Intel Xeon).", "LAK single point with a core hole, and its absorption at that density, in VASP, 2 runs (152 to 153 atoms): 1,071 to 1,225 s each on 16 vCPUs (AMD EPYC, Intel Xeon).", "LAK ground state, with core levels and field gradients, in VASP, 2 runs (152 to 153 atoms): 454 to 492 s each on 16 vCPUs (Intel Xeon)."]}